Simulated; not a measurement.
{"formula": "Ga3AlN4", "space_group": "Cm", "property": "Seebeck coefficient against doping and temperature", "of": {"carriers": "electrons"}, "method": {"name": "Boltzmann equation at a constant relaxation time, on HSE06's bands with spin–orbit coupling, as our own script fitted them to its levels and r²SCAN's", "program": "The DFT code and BoltzTraP2 26.3.1"}, "notes": ["BoltzTraP2 interpolated the bands from 252 k-points that symmetry leaves distinct, and misses further points near the edges by about 1 meV.", "Each mass is that of one parabolic band with as many electrons and the same conductivity or Seebeck coefficient.", "The values without an axis are for grains of all orientations side by side. In so low a symmetry the axes are the conductivity's principal ones, which are found anew at each doping and temperature.", "While one sign of carrier conducts, the coefficient depends on how the relaxation time changes with energy, and not on its length. The second set of values has scattering in proportion to the density of states, which in doped crystals missed measurements by more, nearly always falling short, and sometimes had the wrong sign.", "The highest power factor is sought among the dopings of 10¹⁷ to 10²¹ per cm³ that give the coefficient the carriers' own sign, and leave the Fermi level within 0.5 eV of the gap.", "Doping only moves the Fermi level in the static crystal's bands, which is crude at 10²¹ per cm³. Phonon drag and polarons are left out, and whether the crystal can be so doped or so heated isn't calculated.", "The remaining notes are on the crystal's structure and ground state.", "The gap in r²SCAN is typically 20 to 30% too narrow, by our tests."], "caution": "Some of these results are doubtful; see the notes after them.", "values": {"net_doping_per_cm3": [1e+18, 1e+19, 1e+20, 1e+21], "seebeck_coefficient_microvolt_per_K": {"300 K": [-307, -131, -34, null], "600 K": [-397, -207, -67, null], "900 K": [-451, -258, -98, null]}, "seebeck_coefficient_with_scattering_by_density_of_states_microvolt_per_K": {"300 K": [-258, -95, -18, null], "600 K": [-347, -162, -37, null], "900 K": [-398, -207, -58, null]}, "seebeck_coefficient_by_axis_microvolt_per_K": {"best conducting": {"300 K": [-307, -131, -34, null], "600 K": [-397, -207, -68, null], "900 K": [-451, -258, -98, null]}, "second": {"300 K": [-307, -131, -34, null], "600 K": [-397, -207, -67, null], "900 K": [-451, -258, -98, null]}, "third": {"300 K": [-307, -131, -34, null], "600 K": [-397, -207, -68, null], "900 K": [-451, -258, -98, null]}}, "conductivity_over_relaxation_time_1e18_per_ohm_m_s": {"300 K": [0.12, 1.2, 10, null], "600 K": [0.11, 1.1, 10, null], "900 K": [0.11, 1.1, 9.8, null]}, "conductivity_over_relaxation_time_by_axis_1e18_per_ohm_m_s": {"best conducting": {"300 K": [0.12, 1.2, 11, null], "600 K": [0.12, 1.2, 11, null], "900 K": [0.12, 1.1, 10, null]}, "second": {"300 K": [0.12, 1.1, 9.9, null], "600 K": [0.11, 1.1, 9.8, null], "900 K": [0.11, 1.1, 9.6, null]}, "third": {"300 K": [0.11, 1.1, 9.7, null], "600 K": [0.11, 1.1, 9.6, null], "900 K": [0.1, 1.0, 9.4, null]}}, "fermi_level_above_the_conduction_band_bottom_eV": {"300 K": [-0.02, 0.06, 0.31, null], "600 K": [-0.11, 0.03, 0.3, null], "900 K": [-0.21, -0.02, 0.29, null]}, "conductivity_mass_in_electron_masses": {"300 K": [0.24, 0.24, 0.28, null], "600 K": [0.25, 0.25, 0.28, null], "900 K": [0.26, 0.26, 0.29, null]}, "seebeck_mass_in_electron_masses": {"300 K": [0.23, 0.23, 0.25, null], "600 K": [0.24, 0.24, 0.25, null], "900 K": [0.24, 0.24, 0.25, null]}, "highest_power_factor_over_relaxation_time_1e10_W_per_m_K2_s": {"300 K": 2.0, "600 K": 5.5, "900 K": 9.8}, "doping_at_that_power_factor_per_cm3": {"300 K": 1e+19, "600 K": 3e+19, "900 K": 5e+19}, "seebeck_coefficient_at_that_power_factor_microvolt_per_K": {"300 K": -131, "600 K": -136, "900 K": -136}, "gap_of_these_bands_eV": 3.73}, "structure": {"cell": {"a": 11.647, "b": 3.164, "c": 5.477, "beta": 118.05}, "sites": [["Ga", "2a", 0, 0, 0], ["Ga", "2a", 0.2487, 0, 0.5817], ["Ga", "2a", 0.498, 0, 0.4964], ["Al", "2a", 0.7482, 0, 0.0808], ["N", "2a", 0.1908, 0, 0.1837], ["N", "2a", 0.4379, 0, 0.7712], ["N", "2a", 0.6879, 0, 0.6937], ["N", "2a", 0.9332, 0, 0.2651]], "relaxed_in": "r²SCAN", "starting_structure": "an ordered model of a disordered alloy, made by putting other elements into a structure from the Materials Project or the Crystallography Open Database and relaxing it with the learned potential PET-OMat"}, "ground_state": {"method": "r²SCAN", "program": "dft", "energy_above_hull_meV_per_atom": 4, "magnetic_order": "none"}, "notes_on_the_results": {"notes": ["The bands are r²SCAN's, corrected by a fit to HSE06's own levels at 70 k-points. Near the edges the fit misses a point that is left out of it by about 1 meV, on average.", "The bands have a gap of 3.73 eV, against a gap of 2.90 eV in r²SCAN with spin–orbit coupling.", "Within 0.3 eV of their bottom, the conduction bands have minima at Γ (one valley).", "A null Seebeck coefficient at one doping is where the Fermi level would lie over 0.5 eV beyond the gap, which wasn't calculated."], "on_the_method": {"known_error": "In our only tests with gaps over 1 eV in r²SCAN, on three oxides and TiCoSb, whose gaps reach 2.2 eV, it fell short of all 14 measured coefficients, typically by a third."}}, "run_times": {"this_property": ["r²SCAN+SOC single point with band energies, 4 runs (8 atoms, 120 k-points): from 7 s (bands at 25 k-points) to 13 s (bands at 121 k-points) on 16 vCPUs (AMD EPYC), summing to 41 s.", "Gaussian-process model of a hybrid's correction to the bands, 3 runs: 2 to 3 s each on 4 vCPUs, summing to 7 s.", "HSE06+SOC single point with band energies, 2 runs (8 atoms, 72 k-points, light settings): 45 s (bands at 25 k-points) and 46 s (bands at 20 k-points) on 16 vCPUs (AMD EPYC).", "BoltzTraP2, band interpolation and Boltzmann transport (8 atoms, 12 bands, 252 irreducible k-points): 12 s on 4 vCPUs (AMD EPYC).", "BoltzTraP2, band interpolation and search for valleys (8 atoms, 12 bands, 252 irreducible k-points): 8 s on 4 vCPUs (AMD EPYC).", "Together these used 37 vCPU-minutes."]}}